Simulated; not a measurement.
{"formula": "MgTi3N4", "space_group": "Cmmm", "property": "plasma frequency and Fermi velocity", "method": {"name": "r²SCAN", "program": "The DFT code and BoltzTraP2 26.3.1", "known_error": "In our tests on 28 metals, its plasma frequencies missed the measured ones by 13% in the median and were mostly too high, most of all in the magnets Fe and FeSn, at 1.7 and 2.6 times the measured."}, "notes": ["BoltzTraP2 interpolated the bands from 8448 irreducible k-points. The sums over the Fermi surface are at 300 K, without spin–orbit coupling. The plasma frequency is Drude's, unscreened. All electrons are taken to have one mean free path λ, which isn't calculated. Correlations that make electrons heavier are left out."], "values": {"plasma_frequency_eV": 5.06, "rms_fermi_velocity_1e5_m_per_s": 5.52, "resistivity_times_mean_free_path_1e-16_ohm_m2": 11.1, "lowest_plasma_frequency_eV": 4.98, "highest_plasma_frequency_eV": 5.12, "resistivity_times_mean_free_path_along_best_axis_1e-16_ohm_m2": 10.9, "resistivity_times_mean_free_path_along_worst_axis_1e-16_ohm_m2": 11.4}, "structure": {"cell": {"a": 6.01, "b": 8.48, "c": 2.995}, "sites": [["Mg", "2a", 0, 0, 0], ["Ti", "2b", 0.5, 0, 0], ["Ti", "4f", 0.25, 0.25, 0.5], ["N", "4h", 0.2583, 0, 0.5], ["N", "4i", 0, 0.2521, 0]], "relaxed_in": "r²SCAN", "starting_structure": "a calculated one from the Alexandria database"}, "ground_state": {"method": "r²SCAN", "program": "dft", "energy_above_hull_meV_per_atom": 0, "magnetic_order": "none"}, "notes_on_the_results": {"notes": ["The plasma frequency is 5.12 eV along a, 5.07 along c and 4.98 along b, with a root mean square of 5.06.", "The resistivity times λ is 10.9 × 10⁻¹⁶ Ω m² along a, 11.1 along b and 11.4 along c, with a harmonic mean of 11.1."]}, "run_times": {"this_property": ["r²SCAN single point with band energies (8 atoms, 600 k-points, bands at 168 k-points): 9 s on 4 vCPUs (AMD EPYC).", "r²SCAN single point with band energies, 12 runs (8 atoms, 600 k-points): from 7 s (bands at 432 k-points) to 18 s (bands at 2,112 k-points) on 16 vCPUs (AMD EPYC), summing to 2.2 min.", "BoltzTraP2, band interpolation and Boltzmann transport, 4 runs (8 atoms, 4 bands): from 4 s (168 irreducible k-points) to 52 s (3,048 irreducible k-points) on 4 vCPUs (AMD EPYC), summing to 69 s.", "BoltzTraP2, band interpolation and Boltzmann transport (8 atoms, 4 bands, 8,448 irreducible k-points): 4.7 min on 32 vCPUs (AMD EPYC).", "Together these used 3.2 vCPU-hours."]}}